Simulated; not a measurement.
{"material": "amorphous Si₀.₆Al₀.₄O₀.₇₂N₀.₇₂ on GaN", "family": "amorphous insulators on GaN and silicon carbide", "design": {"channel": "GaN", "host": "Si", "guest": "Al", "share": 0.4, "nitrogen": 0.5}, "what": "one periodic stack of amorphous Si₀.₆Al₀.₄O₀.₇₂N₀.₇₂ and GaN(0001), with two interfaces", "formula": "Al22Ga120H18N164O44Si34", "method": "Quenched from the melt with the learned potential PET-MAD, and partly relaxed in r²SCAN with the channel's inner planes held. The barriers use this stack's line-up, HSE06 edges for the channel, and dielectric-dependent PBE0 edges for the vibrating glass. The channel is two mirrored halves, whose backs are capped with hydrogen and face each other across a gap.", "check_against_measurements": {"summary": "Barriers for holes were compared with 18 photoemission values from three groups, mostly of simple oxides on GaN. A change of insulator within one group's values was 0.63 eV off, against 1.03 eV for predicting no change, but among the metal oxides alone it was hardly better than predicting no change. Barriers for electrons failed the same check (1.6 eV off, no better than no change), and oxynitrides, the interface's own dipole and the other properties are unchecked.", "properties": {"barrier for holes": {"bar": "missed, with an error in a change of 0.63 eV, where 0.5 was allowed and predicting no change gives 1.03", "least_change_taken_as_resolved": "0.65 eV"}}, "failed": {"barrier for electrons": "an error in a change of 1.63 eV, against a bar of 0.50 and 1.60 for predicting no change"}}, "known_limit": "Against 12 measured cases on GaN and SiC, ten of this method's conduction edges were within about 0.8 eV, as often high as low. MgO's was about 3 eV too low, and that of an oxide of Al and Ti 1.5 eV too high. So a change in the barrier for electrons between insulators was no better than predicting none.", "caveats": ["By our own rule, a cell is partly crystallised if its cations' strongest Bragg peak is over half a perfect crystal's. Glassy ones have 0.15 to 0.4 of it, and some lie between.", "The hybrid's gaps of these glasses can miss those of real films by about 2 eV either way. Silica's is 9.9 eV against a measured 8.9 (Afanas'ev and Stesmans, 2000), and MgO's barriers on GaN are 2.3 eV for holes and 0.1 for electrons, against a measured 1.2 and 2.8 (Supardan and colleagues, 2019)."], "against_photoemission": "This very pair wasn't compared. In the check's SiO₂ on GaN, the barrier for holes is within 0.1 eV of the median of 2 series of measurements (whose values span 1.2 eV). In the check's Si₃N₄ on GaN, the barrier for holes is 0.53 eV above one group's measured value. Nitrogen moves the valence edge, and this design may miss by another amount.", "quench_ps": 13.8, "partly_crystallised": false, "strongest_bragg_peak_of_the_cations": 0.19, "barriers_ev": {"electrons": 2.632, "holes": 0.05}, "r2scan_gap_at_one_k_point_ev": 1.167, "largest_force_left_ev_angstrom": 0.056, "structure_from_learned_potential": {"lattice_angstrom": [[9.567, 5.524, 0.0], [-9.567, 5.524, 0.0], [0.0, 0.0, 46.752]], "sites_fractional": [["Ga", 0.9792, 0.4792, 0.5974], ["Ga", 0.1491, 0.8164, 0.6039], ["Ga", 0.9993, 0.0062, 0.6007], ["Ga", 0.1631, 0.3363, 0.6022], ["Ga", 0.3217, 0.6744, 0.5998], ["Ga", 0.322, 0.1644, 0.6008], ["Ga", 0.502, 0.5048, 0.6072], ["Ga", 0.6649, 0.8343, 0.5942], ["Ga", 0.5024, 0.0091, 0.6033], ["Ga", 0.6551, 0.3391, 0.5986], ["Ga", 0.8498, 0.6759, 0.6009], ["Ga", 0.8387, 0.1853, 0.5964], ["N", 0.147, 0.6557, 0.5859], ["N", 0.3257, 0.9921, 0.5894], ["N", 0.1603, 0.1701, 0.5864], ["N", 0.3358, 0.5086, 0.5908], ["N", 0.4987, 0.8382, 0.5877], ["N", 0.4867, 0.3376, 0.5866], ["N", 0.6722, 0.6691, 0.5891], ["N", 0.8313, 0.0068, 0.5885], ["N", 0.6613, 0.171, 0.585], ["N", 0.8251, 0.5024, 0.5853], ["N", 0.0032, 0.8468, 0.5856], ["N", 0.012, 0.3363, 0.5815], ["Ga", 0.1634, 0.6657, 0.5445], ["Ga", 0.3318, 0.9986, 0.5464], ["Ga", 0.1662, 0.1679, 0.5448], ["Ga", 0.3336, 0.5, 0.5466], ["Ga", 0.4983, 0.8347, 0.5443], ["Ga", 0.4975, 0.334, 0.5452], ["Ga", 0.6668, 0.6636, 0.5452], ["Ga", 0.8354, 0.0024, 0.5441], ["Ga", 0.6648, 0.167, 0.5441], ["Ga", 0.8323, 0.5, 0.544], ["Ga", 0.0015, 0.8354, 0.5445], ["Ga", 0.0029, 0.3346, 0.542], ["N", 0.0, 0.5, 0.5309], ["N", 0.1667, 0.8333, 0.5309], ["N", 0.0, 0.0, 0.5309], ["N", 0.1667, 0.3333, 0.5309], ["N", 0.3333, 0.6667, 0.5309], ["N", 0.3333, 0.1667, 0.5309], ["N", 0.5, 0.5, 0.5309], ["N", 0.6667, 0.8333, 0.5309], ["N", 0.5, 0.0, 0.5309], ["N", 0.6667, 0.3333, 0.5309], ["N", 0.8333, 0.6667, 0.5309], ["N", 0.8333, 0.1667, 0.5309], ["Ga", 0.0, 0.5, 0.489], ["Ga", 0.1667, 0.8333, 0.489], ["Ga", 0.0, 0.0, 0.489], ["Ga", 0.1667, 0.3333, 0.489], ["Ga", 0.3333, 0.6667, 0.489], ["Ga", 0.3333, 0.1667, 0.489], ["Ga", 0.5, 0.5, 0.489], ["Ga", 0.6667, 0.8333, 0.489], ["Ga", 0.5, 0.0, 0.489], ["Ga", 0.6667, 0.3333, 0.489], ["Ga", 0.8333, 0.6667, 0.489], ["Ga", 0.8333, 0.1667, 0.489], ["N", 0.1667, 0.6667, 0.4753], ["N", 0.3333, 1.0, 0.4753], ["N", 0.1667, 0.1667, 0.4753], ["N", 0.3333, 0.5, 0.4753], ["N", 0.5, 0.8333, 0.4753], ["N", 0.5, 0.3333, 0.4753], ["N", 0.6667, 0.6667, 0.4753], ["N", 0.8333, 1.0, 0.4753], ["N", 0.6667, 0.1667, 0.4753], ["N", 0.8333, 0.5, 0.4753], ["N", 0.0, 0.8333, 0.4753], ["N", 1.0, 0.3333, 0.4753], ["Ga", 0.1667, 0.6667, 0.4335], ["Ga", 0.3333, 1.0, 0.4335], ["Ga", 0.1667, 0.1667, 0.4335], ["Ga", 0.3333, 0.5, 0.4335], ["Ga", 0.5, 0.8333, 0.4335], ["Ga", 0.5, 0.3333, 0.4335], ["Ga", 0.6667, 0.6667, 0.4335], ["Ga", 0.8333, 1.0, 0.4335], ["Ga", 0.6667, 0.1667, 0.4335], ["Ga", 0.8333, 0.5, 0.4335], ["Ga", 0.0, 0.8333, 0.4335], ["Ga", 1.0, 0.3333, 0.4335], ["N", 0.0, 0.5, 0.4198], ["N", 0.1667, 0.8333, 0.4198], ["N", 0.0, 0.0, 0.4198], ["N", 0.1667, 0.3333, 0.4198], ["N", 0.3333, 0.6667, 0.4198], ["N", 0.3333, 0.1667, 0.4198], ["N", 0.5, 0.5, 0.4198], ["N", 0.6667, 0.8333, 0.4198], ["N", 0.5, 0.0, 0.4198], ["N", 0.6667, 0.3333, 0.4198], ["N", 0.8333, 0.6667, 0.4198], ["N", 0.8333, 0.1667, 0.4198], ["Ga", 0.0, 0.5, 0.3779], ["Ga", 0.1667, 0.8333, 0.3779], ["Ga", 0.0, 0.0, 0.3779], ["Ga", 0.1667, 0.3333, 0.3779], ["Ga", 0.3333, 0.6667, 0.3779], ["Ga", 0.3333, 0.1667, 0.3779], ["Ga", 0.5, 0.5, 0.3779], ["Ga", 0.6667, 0.8333, 0.3779], ["Ga", 0.5, 0.0, 0.3779], ["Ga", 0.6667, 0.3333, 0.3779], ["Ga", 0.8333, 0.6667, 0.3779], ["Ga", 0.8333, 0.1667, 0.3779], ["N", 0.1667, 0.6667, 0.3642], ["N", 0.3333, 1.0, 0.3642], ["N", 0.1667, 0.1667, 0.3642], ["N", 0.3333, 0.5, 0.3642], ["N", 0.5, 0.8333, 0.3642], ["N", 0.5, 0.3333, 0.3642], ["N", 0.6667, 0.6667, 0.3642], ["N", 0.8333, 1.0, 0.3642], ["N", 0.6667, 0.1667, 0.3642], ["N", 0.8333, 0.5, 0.3642], ["N", 0.0, 0.8333, 0.3642], ["N", 1.0, 0.3333, 0.3642], ["H", 0.3333, 1.0, 0.3424], ["H", 0.1667, 0.1667, 0.3424], ["H", 0.3333, 0.5, 0.3424], ["H", 0.5, 0.8333, 0.3424], ["H", 0.6667, 0.6667, 0.3424], ["H", 0.6667, 0.1667, 0.3424], ["H", 0.8333, 0.5, 0.3424], ["H", 0.0, 0.8333, 0.3424], ["H", 1.0, 0.3333, 0.3424], ["Ga", 0.9967, 0.4978, 0.9972], ["Ga", 0.1765, 0.8314, 0.9963], ["Ga", 0.011, 0.0007, 0.9992], ["Ga", 0.1679, 0.3285, 0.9988], ["Ga", 0.3418, 0.6675, 0.9989], ["Ga", 0.3392, 0.1683, 0.001], ["Ga", 0.5008, 0.5005, 0.0036], ["Ga", 0.6751, 0.8313, 0.0014], ["Ga", 0.5105, 0.004, 0.9986], ["Ga", 0.6674, 0.3323, 0.0059], ["Ga", 0.8404, 0.6697, 0.0049], ["Ga", 0.837, 0.1617, 0.9993], ["N", 0.1701, 0.6634, 0.0113], ["N", 0.3401, 1.0, 0.0119], ["N", 0.1718, 0.1651, 0.0141], ["N", 0.3301, 0.4973, 0.0138], ["N", 0.5079, 0.8355, 0.0131], ["N", 0.4982, 0.3321, 0.0164], ["N", 0.6718, 0.6652, 0.0161], ["N", 0.8438, 0.0017, 0.0135], ["N", 0.6753, 0.1658, 0.0144], ["N", 0.8364, 0.5023, 0.0154], ["N", 0.0101, 0.8345, 0.013], ["N", 0.0011, 0.3315, 0.0115], ["Ga", 0.167, 0.6662, 0.0542], ["Ga", 0.3342, 0.9997, 0.0547], ["Ga", 0.1674, 0.1669, 0.0557], ["Ga", 0.3317, 0.4996, 0.0556], ["Ga", 0.5007, 0.8336, 0.0552], ["Ga", 0.4986, 0.3328, 0.0572], ["Ga", 0.6671, 0.6667, 0.0572], ["Ga", 0.8353, 0.0009, 0.0555], ["Ga", 0.6678, 0.1648, 0.0561], ["Ga", 0.8348, 0.5006, 0.0569], ["Ga", 0.0029, 0.8351, 0.0556], ["Ga", 0.0001, 0.3333, 0.0545], ["N", 0.0, 0.5, 0.0692], ["N", 0.1667, 0.8333, 0.0692], ["N", 0.0, 0.0, 0.0692], ["N", 0.1667, 0.3333, 0.0692], ["N", 0.3333, 0.6667, 0.0692], ["N", 0.3333, 0.1667, 0.0692], ["N", 0.5, 0.5, 0.0692], ["N", 0.6667, 0.8333, 0.0692], ["N", 0.5, 0.0, 0.0692], ["N", 0.6667, 0.3333, 0.0692], ["N", 0.8333, 0.6667, 0.0692], ["N", 0.8333, 0.1667, 0.0692], ["Ga", 0.0, 0.5, 0.1111], ["Ga", 0.1667, 0.8333, 0.1111], ["Ga", 0.0, 0.0, 0.1111], ["Ga", 0.1667, 0.3333, 0.1111], ["Ga", 0.3333, 0.6667, 0.1111], ["Ga", 0.3333, 0.1667, 0.1111], ["Ga", 0.5, 0.5, 0.1111], ["Ga", 0.6667, 0.8333, 0.1111], ["Ga", 0.5, 0.0, 0.1111], ["Ga", 0.6667, 0.3333, 0.1111], ["Ga", 0.8333, 0.6667, 0.1111], ["Ga", 0.8333, 0.1667, 0.1111], ["N", 0.1667, 0.6667, 0.1248], ["N", 0.3333, 1.0, 0.1248], ["N", 0.1667, 0.1667, 0.1248], ["N", 0.3333, 0.5, 0.1248], ["N", 0.5, 0.8333, 0.1248], ["N", 0.5, 0.3333, 0.1248], ["N", 0.6667, 0.6667, 0.1248], ["N", 0.8333, 1.0, 0.1248], ["N", 0.6667, 0.1667, 0.1248], ["N", 0.8333, 0.5, 0.1248], ["N", 0.0, 0.8333, 0.1248], ["N", 1.0, 0.3333, 0.1248], ["Ga", 0.1667, 0.6667, 0.1667], ["Ga", 0.3333, 1.0, 0.1667], ["Ga", 0.1667, 0.1667, 0.1667], ["Ga", 0.3333, 0.5, 0.1667], ["Ga", 0.5, 0.8333, 0.1667], ["Ga", 0.5, 0.3333, 0.1667], ["Ga", 0.6667, 0.6667, 0.1667], ["Ga", 0.8333, 1.0, 0.1667], ["Ga", 0.6667, 0.1667, 0.1667], ["Ga", 0.8333, 0.5, 0.1667], ["Ga", 0.0, 0.8333, 0.1667], ["Ga", 1.0, 0.3333, 0.1667], ["N", 0.0, 0.5, 0.1803], ["N", 0.1667, 0.8333, 0.1803], ["N", 0.0, 0.0, 0.1803], ["N", 0.1667, 0.3333, 0.1803], ["N", 0.3333, 0.6667, 0.1803], ["N", 0.3333, 0.1667, 0.1803], ["N", 0.5, 0.5, 0.1803], ["N", 0.6667, 0.8333, 0.1803], ["N", 0.5, 0.0, 0.1803], ["N", 0.6667, 0.3333, 0.1803], ["N", 0.8333, 0.6667, 0.1803], ["N", 0.8333, 0.1667, 0.1803], ["Ga", 0.0, 0.5, 0.2222], ["Ga", 0.1667, 0.8333, 0.2222], ["Ga", 0.0, 0.0, 0.2222], ["Ga", 0.1667, 0.3333, 0.2222], ["Ga", 0.3333, 0.6667, 0.2222], ["Ga", 0.3333, 0.1667, 0.2222], ["Ga", 0.5, 0.5, 0.2222], ["Ga", 0.6667, 0.8333, 0.2222], ["Ga", 0.5, 0.0, 0.2222], ["Ga", 0.6667, 0.3333, 0.2222], ["Ga", 0.8333, 0.6667, 0.2222], ["Ga", 0.8333, 0.1667, 0.2222], ["N", 0.1667, 0.6667, 0.2359], ["N", 0.3333, 1.0, 0.2359], ["N", 0.1667, 0.1667, 0.2359], ["N", 0.3333, 0.5, 0.2359], ["N", 0.5, 0.8333, 0.2359], ["N", 0.5, 0.3333, 0.2359], ["N", 0.6667, 0.6667, 0.2359], ["N", 0.8333, 1.0, 0.2359], ["N", 0.6667, 0.1667, 0.2359], ["N", 0.8333, 0.5, 0.2359], ["N", 0.0, 0.8333, 0.2359], ["N", 1.0, 0.3333, 0.2359], ["H", 0.3333, 1.0, 0.2577], ["H", 0.1667, 0.1667, 0.2577], ["H", 0.3333, 0.5, 0.2577], ["H", 0.5, 0.8333, 0.2577], ["H", 0.6667, 0.6667, 0.2577], ["H", 0.6667, 0.1667, 0.2577], ["H", 0.8333, 0.5, 0.2577], ["H", 0.0, 0.8333, 0.2577], ["H", 1.0, 0.3333, 0.2577], ["O", 0.3272, 0.5952, 0.8744], ["O", 0.7389, 0.8157, 0.9659], ["Al", 0.7791, 0.4034, 0.9434], ["O", 0.324, 0.3058, 0.7396], ["N", 0.5081, 0.294, 0.6867], ["N", 0.1503, 0.4705, 0.828], ["Al", 0.6264, 0.1395, 0.7272], ["O", 0.014, 0.5598, 0.8652], ["N", 0.6176, 0.4342, 0.8447], ["Al", 0.7001, 0.6432, 0.9447], ["O", 0.3897, 0.687, 0.9601], ["N", 0.7842, 0.5332, 0.6796], ["Si", 0.6157, 0.4377, 0.665], ["O", 0.4507, 0.9464, 0.7913], ["O", 0.8015, 0.0871, 0.9565], ["O", 0.1739, 0.8243, 0.7427], ["N", 0.0415, 0.8368, 0.6946], ["Si", 0.9072, 0.0963, 0.8373], ["O", 0.5657, 0.9846, 0.853], ["O", 0.0086, 0.4252, 0.7734], ["O", 0.7937, 0.7913, 0.6598], ["Si", 0.6157, 0.3793, 0.8091], ["N", 0.3539, 0.9417, 0.9016], ["N", 0.769, 0.3356, 0.7278], ["Si", 0.3442, 0.6301, 0.7529], ["Al", 0.8518, 0.9628, 0.945], ["N", 0.1134, 0.2974, 0.6437], ["Al", 0.6719, 0.1685, 0.8422], ["O", 0.0799, 0.5312, 0.6542], ["Si", 0.8542, 0.9524, 0.667], ["O", 0.2967, 0.0855, 0.8567], ["N", 0.0452, 0.1555, 0.8139], ["N", 0.7789, 0.6827, 0.8159], ["Si", 0.6722, 0.0964, 0.9385], ["O", 0.3179, 0.4785, 0.9235], ["Si", 0.4808, 0.6219, 0.6702], ["Si", 0.2231, 0.5102, 0.9015], ["N", 0.5487, 0.064, 0.6435], ["Al", 0.8714, 0.1597, 0.7002], ["Si", 0.5137, 0.0154, 0.8865], ["O", 0.5665, 0.1786, 0.8749], ["O", 0.8282, 0.9087, 0.909], ["Si", 0.6042, 0.8598, 0.8405], ["N", 0.29, 0.1556, 0.6405], ["N", 0.2531, 0.753, 0.836], ["O", 0.0022, 0.0245, 0.6457], ["O", 0.6939, 0.7647, 0.7249], ["N", 0.4598, 0.7337, 0.8232], ["Al", 0.1595, 0.1018, 0.8365], ["Si", 0.7819, 0.9289, 0.7331], ["Si", 0.0668, 0.9973, 0.7072], ["Si", 0.2381, 0.6574, 0.661], ["N", 0.4746, 0.5968, 0.7599], ["O", 0.2546, 0.3832, 0.7894], ["N", 0.8693, 0.3122, 0.68], ["O", 0.3431, 0.2083, 0.9591], ["O", 0.2924, 0.7585, 0.6328], ["Si", 0.4214, 0.8317, 0.7028], ["Si", 0.1788, 0.3275, 0.819], ["O", 0.887, 0.7168, 0.9503], ["O", 0.596, 0.7988, 0.8721], ["N", 0.6228, 0.3299, 0.6385], ["Si", 0.187, 0.1756, 0.9441], ["N", 0.8788, 0.3214, 0.6259], ["Si", 0.3598, 0.7947, 0.8044], ["Si", 0.161, 0.1759, 0.6559], ["Al", 0.5186, 0.3619, 0.9501], ["O", 0.0184, 0.2794, 0.7215], ["N", 0.7769, 0.709, 0.8762], ["O", 0.6297, 0.317, 0.9681], ["N", 0.1673, 0.1662, 0.6923], ["Si", 0.1227, 0.9116, 0.7638], ["O", 0.193, 0.6247, 0.9162], ["O", 0.0505, 0.822, 0.8528], ["O", 0.2244, 0.4966, 0.7333], ["N", 0.7528, 0.4614, 0.7851], ["O", 0.1072, 0.0172, 0.741], ["O", 0.4218, 0.7767, 0.7347], ["Si", 0.8538, 0.4493, 0.6995], ["Si", 0.1007, 0.5395, 0.7966], ["Si", 0.0, 0.3595, 0.6522], ["Si", 0.575, 0.6039, 0.7317], ["N", 0.9047, 0.9922, 0.7038], ["N", 0.8569, 0.2202, 0.846], ["Al", 0.401, 0.4157, 0.7709], ["O", 0.7422, 0.0582, 0.7282], ["Si", 0.5931, 0.9747, 0.6684], ["O", 0.9341, 0.4769, 0.9613], ["Si", 0.446, 0.5965, 0.9421], ["N", 0.5426, 0.535, 0.6485], ["O", 0.9763, 0.7161, 0.6327], ["N", 0.252, 0.7534, 0.6909], ["N", 0.5311, 0.2016, 0.7523], ["N", 0.7711, 0.0455, 0.6647], ["Al", 0.2666, 0.7945, 0.9277], ["O", 0.3169, 0.5644, 0.6617], ["O", 0.8123, 0.9372, 0.7662], ["O", 0.7412, 0.2512, 0.9265], ["N", 0.0952, 0.3523, 0.8883], ["N", 0.0392, 0.0052, 0.9558], ["Si", 0.1139, 0.7458, 0.7113], ["O", 0.6207, 0.0034, 0.909], ["Al", 0.8322, 0.8552, 0.7962], ["N", 0.0056, 0.5683, 0.716], ["O", 0.1468, 0.2796, 0.9604], ["N", 0.2179, 0.1744, 0.908], ["Al", 0.2439, 0.0204, 0.893], ["N", 0.7675, 0.9386, 0.826], ["Si", 0.8815, 0.639, 0.7946], ["N", 0.6062, 0.4702, 0.7381], ["Al", 0.4527, 0.1744, 0.6561], ["O", 0.5398, 0.0271, 0.96], ["Al", 0.7262, 0.2459, 0.6492], ["N", 0.2571, 0.2935, 0.8488], ["O", 0.678, 0.4772, 0.9291], ["Al", 0.4377, 0.0983, 0.7859], ["N", 0.9631, 0.8041, 0.7792], ["N", 0.5158, 0.5167, 0.9638], ["Al", 0.4715, 0.2401, 0.8519], ["Al", 0.904, 0.7182, 0.6673], ["N", 0.5179, 0.7976, 0.676], ["N", 0.1758, 0.8369, 0.9558], ["Si", 0.041, 0.8508, 0.9429], ["N", 0.0129, 0.0599, 0.8652], ["Al", 0.1918, 0.3086, 0.7195], ["O", 0.2468, 0.0152, 0.7867], ["Si", 0.1484, 0.2317, 0.8802], ["N", 0.2599, 0.6595, 0.7811], ["N", 0.0076, 0.6149, 0.8106], ["Si", 0.6858, 0.7711, 0.8949], ["Si", 0.7188, 0.6072, 0.8474], ["Al", 0.4646, 0.2956, 0.7233], ["O", 0.4705, 0.3487, 0.7948], ["Si", 0.0783, 0.695, 0.8431], ["Al", 0.036, 0.4395, 0.7367], ["N", 0.5874, 0.68, 0.9214], ["N", 0.5212, 0.0094, 0.6992], ["Si", 0.3033, 0.6303, 0.8427], ["N", 0.5585, 0.2054, 0.8182], ["Si", 0.6828, 0.3833, 0.7523], ["Al", 0.9526, 0.8703, 0.8776], ["O", 0.0688, 0.8819, 0.9075], ["O", 0.4822, 0.5602, 0.7018], ["Al", 0.0032, 0.3944, 0.8589]]}, "structure_after_r2scan": {"lattice_angstrom": [[9.567, 5.524, 0.0], [-9.567, 5.524, 0.0], [0.0, 0.0, 46.752]], "sites_fractional": [["Ga", 0.978, 0.4789, 0.5982], ["Ga", 0.1485, 0.816, 0.6035], ["Ga", 0.9983, 0.0049, 0.6013], ["Ga", 0.1611, 0.3339, 0.6024], ["Ga", 0.3206, 0.6729, 0.5999], ["Ga", 0.3206, 0.1635, 0.6008], ["Ga", 0.5006, 0.5029, 0.6071], ["Ga", 0.6645, 0.8334, 0.5949], ["Ga", 0.5011, 0.0074, 0.6034], ["Ga", 0.6537, 0.3372, 0.5988], ["Ga", 0.8482, 0.6747, 0.6009], ["Ga", 0.8366, 0.1836, 0.5963], ["N", 0.1462, 0.6549, 0.5858], ["N", 0.3252, 0.9917, 0.5893], ["N", 0.1587, 0.1687, 0.5864], ["N", 0.3343, 0.5072, 0.5907], ["N", 0.498, 0.8368, 0.5877], ["N", 0.4856, 0.3365, 0.5865], ["N", 0.671, 0.668, 0.5889], ["N", 0.8307, 0.0059, 0.5883], ["N", 0.6595, 0.1695, 0.5849], ["N", 0.8242, 0.5012, 0.5855], ["N", 0.0019, 0.8458, 0.5856], ["N", 0.0111, 0.3362, 0.5817], ["Ga", 0.1631, 0.6654, 0.5447], ["Ga", 0.3318, 0.9984, 0.5465], ["Ga", 0.1658, 0.1677, 0.545], ["Ga", 0.3334, 0.4997, 0.5469], ["Ga", 0.4984, 0.8347, 0.5447], ["Ga", 0.4973, 0.334, 0.5453], ["Ga", 0.6668, 0.6637, 0.5454], ["Ga", 0.8353, 0.0022, 0.5444], ["Ga", 0.6644, 0.1669, 0.5442], ["Ga", 0.8322, 0.4999, 0.5443], ["Ga", 0.0013, 0.8355, 0.5446], ["Ga", 0.0031, 0.3349, 0.5423], ["N", 0.0, 0.5, 0.5309], ["N", 0.1667, 0.8333, 0.5309], ["N", 0.0, 0.0, 0.5309], ["N", 0.1667, 0.3333, 0.5309], ["N", 0.3333, 0.6667, 0.5309], ["N", 0.3333, 0.1667, 0.5309], ["N", 0.5, 0.5, 0.5309], ["N", 0.6667, 0.8333, 0.5309], ["N", 0.5, 0.0, 0.5309], ["N", 0.6667, 0.3333, 0.5309], ["N", 0.8333, 0.6667, 0.5309], ["N", 0.8333, 0.1667, 0.5309], ["Ga", 0.0, 0.5, 0.489], ["Ga", 0.1667, 0.8333, 0.489], ["Ga", 0.0, 0.0, 0.489], ["Ga", 0.1667, 0.3333, 0.489], ["Ga", 0.3333, 0.6667, 0.489], ["Ga", 0.3333, 0.1667, 0.489], ["Ga", 0.5, 0.5, 0.489], ["Ga", 0.6667, 0.8333, 0.489], ["Ga", 0.5, 0.0, 0.489], ["Ga", 0.6667, 0.3333, 0.489], ["Ga", 0.8333, 0.6667, 0.489], ["Ga", 0.8333, 0.1667, 0.489], ["N", 0.1667, 0.6667, 0.4753], ["N", 0.3333, 1.0, 0.4753], ["N", 0.1667, 0.1667, 0.4753], ["N", 0.3333, 0.5, 0.4753], ["N", 0.5, 0.8333, 0.4753], ["N", 0.5, 0.3333, 0.4753], ["N", 0.6667, 0.6667, 0.4753], ["N", 0.8333, 1.0, 0.4753], ["N", 0.6667, 0.1667, 0.4753], ["N", 0.8333, 0.5, 0.4753], ["N", 0.0, 0.8333, 0.4753], ["N", 1.0, 0.3333, 0.4753], ["Ga", 0.1667, 0.6667, 0.4335], ["Ga", 0.3333, 1.0, 0.4335], ["Ga", 0.1667, 0.1667, 0.4335], ["Ga", 0.3333, 0.5, 0.4335], ["Ga", 0.5, 0.8333, 0.4335], ["Ga", 0.5, 0.3333, 0.4335], ["Ga", 0.6667, 0.6667, 0.4335], ["Ga", 0.8333, 1.0, 0.4335], ["Ga", 0.6667, 0.1667, 0.4335], ["Ga", 0.8333, 0.5, 0.4335], ["Ga", 0.0, 0.8333, 0.4335], ["Ga", 1.0, 0.3333, 0.4335], ["N", 0.0, 0.5, 0.4198], ["N", 0.1667, 0.8333, 0.4198], ["N", 0.0, 0.0, 0.4198], ["N", 0.1667, 0.3333, 0.4198], ["N", 0.3333, 0.6667, 0.4198], ["N", 0.3333, 0.1667, 0.4198], ["N", 0.5, 0.5, 0.4198], ["N", 0.6667, 0.8333, 0.4198], ["N", 0.5, 0.0, 0.4198], ["N", 0.6667, 0.3333, 0.4198], ["N", 0.8333, 0.6667, 0.4198], ["N", 0.8333, 0.1667, 0.4198], ["Ga", 0.0, 0.5, 0.3779], ["Ga", 0.1667, 0.8333, 0.3779], ["Ga", 0.0, 0.0, 0.3779], ["Ga", 0.1667, 0.3333, 0.3779], ["Ga", 0.3333, 0.6667, 0.3779], ["Ga", 0.3333, 0.1667, 0.3779], ["Ga", 0.5, 0.5, 0.3779], ["Ga", 0.6667, 0.8333, 0.3779], ["Ga", 0.5, 0.0, 0.3779], ["Ga", 0.6667, 0.3333, 0.3779], ["Ga", 0.8333, 0.6667, 0.3779], ["Ga", 0.8333, 0.1667, 0.3779], ["N", 0.1667, 0.6667, 0.3642], ["N", 0.3333, 1.0, 0.3642], ["N", 0.1667, 0.1667, 0.3642], ["N", 0.3333, 0.5, 0.3642], ["N", 0.5, 0.8333, 0.3642], ["N", 0.5, 0.3333, 0.3642], ["N", 0.6667, 0.6667, 0.3642], ["N", 0.8333, 1.0, 0.3642], ["N", 0.6667, 0.1667, 0.3642], ["N", 0.8333, 0.5, 0.3642], ["N", 0.0, 0.8333, 0.3642], ["N", 1.0, 0.3333, 0.3642], ["H", 0.3333, 1.0, 0.3424], ["H", 0.1667, 0.1667, 0.3424], ["H", 0.3333, 0.5, 0.3424], ["H", 0.5, 0.8333, 0.3424], ["H", 0.6667, 0.6667, 0.3424], ["H", 0.6667, 0.1667, 0.3424], ["H", 0.8333, 0.5, 0.3424], ["H", 0.0, 0.8333, 0.3424], ["H", 1.0, 0.3333, 0.3424], ["Ga", 0.995, 0.4961, 0.9969], ["Ga", 0.1757, 0.8305, 0.9967], ["Ga", 0.0101, 0.0, 0.9993], ["Ga", 0.1667, 0.3268, 0.9986], ["Ga", 0.3401, 0.666, 0.9988], ["Ga", 0.3386, 0.1677, 0.0008], ["Ga", 0.5006, 0.5002, 0.0036], ["Ga", 0.6735, 0.8303, 0.0011], ["Ga", 0.5097, 0.0034, 0.9985], ["Ga", 0.6676, 0.3325, 0.0055], ["Ga", 0.8434, 0.6717, 0.0013], ["Ga", 0.836, 0.161, 0.9987], ["N", 0.1691, 0.6618, 0.0115], ["N", 0.3401, 0.9999, 0.012], ["N", 0.1715, 0.1644, 0.0142], ["N", 0.3292, 0.4962, 0.0139], ["N", 0.5066, 0.8345, 0.0131], ["N", 0.498, 0.3315, 0.0163], ["N", 0.6738, 0.6654, 0.0154], ["N", 0.8425, 0.0008, 0.0133], ["N", 0.6752, 0.1656, 0.0143], ["N", 0.8362, 0.5037, 0.0148], ["N", 0.0104, 0.8348, 0.0132], ["N", 0.0006, 0.3304, 0.0115], ["Ga", 0.1667, 0.6658, 0.0541], ["Ga", 0.3341, 0.9997, 0.0546], ["Ga", 0.1673, 0.1666, 0.0556], ["Ga", 0.3314, 0.4994, 0.0555], ["Ga", 0.5006, 0.8335, 0.055], ["Ga", 0.4986, 0.3327, 0.057], ["Ga", 0.6683, 0.6668, 0.0564], ["Ga", 0.8351, 0.0009, 0.0553], ["Ga", 0.6679, 0.165, 0.0559], ["Ga", 0.8349, 0.5018, 0.0561], ["Ga", 0.0019, 0.834, 0.0553], ["Ga", 0.9999, 0.3331, 0.0543], ["N", 0.0, 0.5, 0.0692], ["N", 0.1667, 0.8333, 0.0692], ["N", 0.0, 0.0, 0.0692], ["N", 0.1667, 0.3333, 0.0692], ["N", 0.3333, 0.6667, 0.0692], ["N", 0.3333, 0.1667, 0.0692], ["N", 0.5, 0.5, 0.0692], ["N", 0.6667, 0.8333, 0.0692], ["N", 0.5, 0.0, 0.0692], ["N", 0.6667, 0.3333, 0.0692], ["N", 0.8333, 0.6667, 0.0692], ["N", 0.8333, 0.1667, 0.0692], ["Ga", 0.0, 0.5, 0.1111], ["Ga", 0.1667, 0.8333, 0.1111], ["Ga", 0.0, 0.0, 0.1111], ["Ga", 0.1667, 0.3333, 0.1111], ["Ga", 0.3333, 0.6667, 0.1111], ["Ga", 0.3333, 0.1667, 0.1111], ["Ga", 0.5, 0.5, 0.1111], ["Ga", 0.6667, 0.8333, 0.1111], ["Ga", 0.5, 0.0, 0.1111], ["Ga", 0.6667, 0.3333, 0.1111], ["Ga", 0.8333, 0.6667, 0.1111], ["Ga", 0.8333, 0.1667, 0.1111], ["N", 0.1667, 0.6667, 0.1248], ["N", 0.3333, 1.0, 0.1248], ["N", 0.1667, 0.1667, 0.1248], ["N", 0.3333, 0.5, 0.1248], ["N", 0.5, 0.8333, 0.1248], ["N", 0.5, 0.3333, 0.1248], ["N", 0.6667, 0.6667, 0.1248], ["N", 0.8333, 1.0, 0.1248], ["N", 0.6667, 0.1667, 0.1248], ["N", 0.8333, 0.5, 0.1248], ["N", 0.0, 0.8333, 0.1248], ["N", 1.0, 0.3333, 0.1248], ["Ga", 0.1667, 0.6667, 0.1667], ["Ga", 0.3333, 1.0, 0.1667], ["Ga", 0.1667, 0.1667, 0.1667], ["Ga", 0.3333, 0.5, 0.1667], ["Ga", 0.5, 0.8333, 0.1667], ["Ga", 0.5, 0.3333, 0.1667], ["Ga", 0.6667, 0.6667, 0.1667], ["Ga", 0.8333, 1.0, 0.1667], ["Ga", 0.6667, 0.1667, 0.1667], ["Ga", 0.8333, 0.5, 0.1667], ["Ga", 0.0, 0.8333, 0.1667], ["Ga", 1.0, 0.3333, 0.1667], ["N", 0.0, 0.5, 0.1803], ["N", 0.1667, 0.8333, 0.1803], ["N", 0.0, 0.0, 0.1803], ["N", 0.1667, 0.3333, 0.1803], ["N", 0.3333, 0.6667, 0.1803], ["N", 0.3333, 0.1667, 0.1803], ["N", 0.5, 0.5, 0.1803], ["N", 0.6667, 0.8333, 0.1803], ["N", 0.5, 0.0, 0.1803], ["N", 0.6667, 0.3333, 0.1803], ["N", 0.8333, 0.6667, 0.1803], ["N", 0.8333, 0.1667, 0.1803], ["Ga", 0.0, 0.5, 0.2222], ["Ga", 0.1667, 0.8333, 0.2222], ["Ga", 0.0, 0.0, 0.2222], ["Ga", 0.1667, 0.3333, 0.2222], ["Ga", 0.3333, 0.6667, 0.2222], ["Ga", 0.3333, 0.1667, 0.2222], ["Ga", 0.5, 0.5, 0.2222], ["Ga", 0.6667, 0.8333, 0.2222], ["Ga", 0.5, 0.0, 0.2222], ["Ga", 0.6667, 0.3333, 0.2222], ["Ga", 0.8333, 0.6667, 0.2222], ["Ga", 0.8333, 0.1667, 0.2222], ["N", 0.1667, 0.6667, 0.2359], ["N", 0.3333, 1.0, 0.2359], ["N", 0.1667, 0.1667, 0.2359], ["N", 0.3333, 0.5, 0.2359], ["N", 0.5, 0.8333, 0.2359], ["N", 0.5, 0.3333, 0.2359], ["N", 0.6667, 0.6667, 0.2359], ["N", 0.8333, 1.0, 0.2359], ["N", 0.6667, 0.1667, 0.2359], ["N", 0.8333, 0.5, 0.2359], ["N", 0.0, 0.8333, 0.2359], ["N", 1.0, 0.3333, 0.2359], ["H", 0.3333, 1.0, 0.2577], ["H", 0.1667, 0.1667, 0.2577], ["H", 0.3333, 0.5, 0.2577], ["H", 0.5, 0.8333, 0.2577], ["H", 0.6667, 0.6667, 0.2577], ["H", 0.6667, 0.1667, 0.2577], ["H", 0.8333, 0.5, 0.2577], ["H", 0.0, 0.8333, 0.2577], ["H", 1.0, 0.3333, 0.2577], ["O", 0.3179, 0.5826, 0.8749], ["O", 0.7289, 0.8142, 0.9649], ["Al", 0.7746, 0.3988, 0.9429], ["O", 0.3183, 0.2974, 0.7396], ["N", 0.5016, 0.2876, 0.6866], ["N", 0.1403, 0.459, 0.8282], ["Al", 0.6208, 0.1311, 0.7277], ["O", 0.0038, 0.5466, 0.8655], ["N", 0.6062, 0.4234, 0.8445], ["Al", 0.6916, 0.6397, 0.945], ["O", 0.3827, 0.6812, 0.96], ["N", 0.7794, 0.5262, 0.6793], ["Si", 0.6099, 0.4318, 0.6652], ["O", 0.4422, 0.9354, 0.7919], ["O", 0.7985, 0.0866, 0.9558], ["O", 0.1677, 0.817, 0.7423], ["N", 0.0362, 0.8295, 0.6942], ["Si", 0.8973, 0.0851, 0.8375], ["O", 0.5559, 0.9742, 0.8531], ["O", 0.0003, 0.4156, 0.7734], ["O", 0.7906, 0.7858, 0.6587], ["Si", 0.6068, 0.369, 0.8089], ["N", 0.3439, 0.931, 0.9015], ["N", 0.7644, 0.328, 0.728], ["Si", 0.3367, 0.6211, 0.7531], ["Al", 0.8459, 0.9603, 0.9445], ["N", 0.1076, 0.2916, 0.6434], ["Al", 0.6634, 0.1578, 0.8422], ["O", 0.0763, 0.5265, 0.6529], ["Si", 0.8493, 0.9453, 0.6671], ["O", 0.2867, 0.0753, 0.8567], ["N", 0.0353, 0.1438, 0.8139], ["N", 0.7738, 0.6752, 0.8166], ["Si", 0.6667, 0.0926, 0.9379], ["O", 0.3077, 0.4691, 0.9242], ["Si", 0.4754, 0.6153, 0.6705], ["Si", 0.2124, 0.4992, 0.9018], ["N", 0.5458, 0.0602, 0.6437], ["Al", 0.8651, 0.1517, 0.7001], ["Si", 0.504, 0.0052, 0.8864], ["O", 0.5563, 0.1681, 0.875], ["O", 0.8203, 0.895, 0.9095], ["Si", 0.5951, 0.8492, 0.8406], ["N", 0.285, 0.1503, 0.6403], ["N", 0.2446, 0.7409, 0.8366], ["O", 0.9978, 0.0201, 0.6454], ["O", 0.687, 0.7568, 0.7249], ["N", 0.4507, 0.7216, 0.8236], ["Al", 0.1485, 0.0914, 0.837], ["Si", 0.7759, 0.9207, 0.7332], ["Si", 0.0607, 0.9892, 0.7073], ["Si", 0.2344, 0.652, 0.6609], ["N", 0.4666, 0.587, 0.7599], ["O", 0.2446, 0.3726, 0.7896], ["N", 0.8636, 0.3058, 0.6798], ["O", 0.3396, 0.2045, 0.9591], ["O", 0.2908, 0.7541, 0.6329], ["Si", 0.415, 0.8247, 0.7031], ["Si", 0.1687, 0.3163, 0.8192], ["O", 0.8791, 0.7104, 0.9556], ["O", 0.5888, 0.7914, 0.8724], ["N", 0.6166, 0.3246, 0.6384], ["Si", 0.1822, 0.1698, 0.944], ["N", 0.8738, 0.3166, 0.6258], ["Si", 0.3511, 0.7836, 0.805], ["Si", 0.1562, 0.1707, 0.6562], ["Al", 0.5153, 0.3589, 0.9499], ["O", 0.0118, 0.2709, 0.7211], ["N", 0.7664, 0.6967, 0.8763], ["O", 0.626, 0.3136, 0.9679], ["N", 0.1608, 0.1588, 0.6924], ["Si", 0.1147, 0.9018, 0.7638], ["O", 0.1827, 0.6148, 0.9163], ["O", 0.0433, 0.8101, 0.8544], ["O", 0.2172, 0.4872, 0.7334], ["N", 0.745, 0.4534, 0.7853], ["O", 0.0994, 0.0079, 0.741], ["O", 0.4133, 0.7673, 0.7347], ["Si", 0.8474, 0.4422, 0.6998], ["Si", 0.092, 0.5295, 0.7968], ["Si", 0.9945, 0.3543, 0.6522], ["Si", 0.5691, 0.5953, 0.732], ["N", 0.8978, 0.9829, 0.7037], ["N", 0.8477, 0.2089, 0.8463], ["Al", 0.3907, 0.4058, 0.7713], ["O", 0.7367, 0.0502, 0.7282], ["Si", 0.5878, 0.968, 0.6687], ["O", 0.9293, 0.469, 0.9611], ["Si", 0.4374, 0.5889, 0.942], ["N", 0.538, 0.5302, 0.6483], ["O", 0.9722, 0.7107, 0.6325], ["N", 0.246, 0.7462, 0.6908], ["N", 0.5255, 0.1935, 0.7522], ["N", 0.7652, 0.037, 0.6644], ["Al", 0.2569, 0.7848, 0.9276], ["O", 0.3117, 0.5577, 0.6617], ["O", 0.8069, 0.9289, 0.7663], ["O", 0.7336, 0.2468, 0.9256], ["N", 0.0855, 0.341, 0.8888], ["N", 0.0334, 0.9993, 0.9562], ["Si", 0.1077, 0.7379, 0.7113], ["O", 0.6138, 0.997, 0.9089], ["Al", 0.8263, 0.8467, 0.7964], ["N", 0.0, 0.5606, 0.7157], ["O", 0.141, 0.2722, 0.9607], ["N", 0.2103, 0.1645, 0.9081], ["Al", 0.2331, 0.0085, 0.8929], ["N", 0.7578, 0.9286, 0.8258], ["Si", 0.8744, 0.6303, 0.795], ["N", 0.6027, 0.463, 0.7375], ["Al", 0.4477, 0.1686, 0.6562], ["O", 0.5363, 0.0234, 0.9599], ["Al", 0.7213, 0.2426, 0.6494], ["N", 0.2462, 0.283, 0.8491], ["O", 0.6762, 0.4768, 0.9294], ["Al", 0.4298, 0.0873, 0.7858], ["N", 0.955, 0.7936, 0.7789], ["N", 0.51, 0.5117, 0.9639], ["Al", 0.4625, 0.2286, 0.8515], ["Al", 0.8991, 0.7112, 0.6672], ["N", 0.5115, 0.7907, 0.676], ["N", 0.1692, 0.8289, 0.9563], ["Si", 0.0342, 0.8439, 0.9443], ["N", 0.0038, 0.0487, 0.8658], ["Al", 0.1848, 0.3002, 0.7201], ["O", 0.2402, 0.0057, 0.7862], ["Si", 0.1393, 0.2218, 0.8804], ["N", 0.2513, 0.6502, 0.7812], ["N", 0.0003, 0.6059, 0.8109], ["Si", 0.6768, 0.7601, 0.8947], ["Si", 0.7088, 0.5956, 0.8474], ["Al", 0.4594, 0.2885, 0.7235], ["O", 0.4629, 0.3389, 0.7943], ["Si", 0.0698, 0.6831, 0.8437], ["Al", 0.0279, 0.4304, 0.7368], ["N", 0.577, 0.6694, 0.9211], ["N", 0.5164, 0.0023, 0.6993], ["Si", 0.2945, 0.6181, 0.8431], ["N", 0.5505, 0.1952, 0.8181], ["Si", 0.6771, 0.3756, 0.7524], ["Al", 0.9423, 0.8584, 0.8781], ["O", 0.0565, 0.8682, 0.9089], ["O", 0.4773, 0.5526, 0.7018], ["Al", 0.9937, 0.3826, 0.8589]]}, "definitions": "The barrier for holes is the channel's valence edge less the insulator's, and that for electrons is the insulator's conduction edge less the channel's. By our own rule, the glass's valence edge passes over one filled level for every 20 anions, which in oxides usually puts it 0.2 to 0.7 eV under the highest, and with nitrogen can put it further. Its conduction edge passes over up to as many empty levels that are spread over fewer than ten atoms.", "run_times": ["r²SCAN and HSE06 on the channel's crystal (4 atoms): 11 s on 16 vCPUs (Intel Xeon).", "melt, quench and vibrations of the glass with PET-MAD, 6 runs (122 atoms): 2,355 to 3,455 s each on 4 vCPUs (AMD EPYC).", "r²SCAN relaxation of the glass in the DFT code, 6 runs (122 atoms): 114 to 512 s each on 16 vCPUs (AMD EPYC, Intel Xeon).", "levels of the glass in the DFT code, once with HSE06 and twice with dielectric-dependent PBE0, 6 runs (122 atoms): 150 to 488 s each on 16 vCPUs (AMD EPYC, Intel Xeon).", "melt and quench of the insulator on the channel with PET-MAD, 10 runs (312 atoms): 882 to 1,394 s each on 16 vCPUs (AMD EPYC, Intel Xeon).", "r²SCAN relaxation of the stack in the DFT code, 10 runs (402 atoms): 335 to 996 s each on 16 vCPUs (AMD EPYC, Intel Xeon)."]}